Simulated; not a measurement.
{"series": "dissociative adsorption, as the reaction changes (crystal: InN; face: (10-10); cover of the other sites: none; at two top atoms that face each other across a trough (bare In and bare N))", "what_changes": "the reaction", "about": "These values are gathered from the members' own records, and the series may have further members that aren't given here. A pair of members is compared in the methods that have both. The methods disagree on it if two put it in opposite orders, each by more than any stated margin, and it's otherwise too close to tell if one is within that margin. Signs are counted likewise. A percentage is null where the mean size is within the margin. Agreement between methods doesn't show that they're right.", "quantities": [{"quantity": "the barrier from the lowest earlier minimum on the surface to the saddle, in eV", "methods_and_checks": ["Plane-wave PAW DFT on slabs in the DFT code, with no zero-point terms. A learned potential proposed the structures, r²SCAN+rVV10 converged them, and any other method is a single point on those. This sort of step missed our check against measurements. Against 3 measured activation energies of hydrides' and HCl's sticking on Si(001) and Ge(001), with zero-point terms added and the lowest of our mechanisms for each, r²SCAN+rVV10 was off by 0.33 eV on average (98% of their mean size), and too low in each. On the same structures the error was 0.26 eV (77%) in HSE06-D3(BJ), 0.21 eV (62%) in rev-vdW-DF2, 0.19 eV (57%) in RPBE. An apparent activation energy of sticking is only a rough measure of the saddle's energy from the gas. RPBE has no dispersion term, so can put a state that dispersion binds, as it does a large adsorbed molecule, far too high. The methods' agreement is therefore also counted without it."], "members": [{"member": "Al(CH₃)₃(g) → Al(CH₃)₂* + CH₃*", "note": "In its lowest product a fragment is also bonded to a further atom of the surface, and other members may have missed such a form.", "r²SCAN+rVV10": 0.01, "HSE06-D3(BJ)": -0.01, "rev-vdW-DF2": -0.02, "RPBE": -0.05}, {"member": "AlCl₃(g) → AlCl₂* + Cl*", "r²SCAN+rVV10": 0.42, "HSE06-D3(BJ)": 0.46, "rev-vdW-DF2": 0.37, "RPBE": 0.45}, {"member": "C₃H₈(g) → CH(CH₃)₂* + H*", "r²SCAN+rVV10": 0.8, "HSE06-D3(BJ)": 0.84, "rev-vdW-DF2": 0.79, "RPBE": 0.98}, {"member": "Ga(CH₃)₃(g) → Ga(CH₃)₂* + CH₃*", "r²SCAN+rVV10": 0.02, "HSE06-D3(BJ)": 0.04, "rev-vdW-DF2": 0.02, "RPBE": 0.02}, {"member": "Ga(C₂H₅)₃(g) → Ga(C₂H₅)₂* + C₂H₅*", "r²SCAN+rVV10": 0.07, "HSE06-D3(BJ)": 0.07, "rev-vdW-DF2": 0.04, "RPBE": 0.05}, {"member": "GaCl₃(g) → GaCl₂* + Cl*", "note": "Its own record says why its value may be off, so it's left out here."}, {"member": "GeH₄(g) → GeH₃* + H*", "note": "Its reaction energy is for the product in which GeH₃ goes to the In atom and H to the N atom, and its other values are for a path on which GeH₃ goes to the N atom and H to the In atom.", "r²SCAN+rVV10": 0.18, "HSE06-D3(BJ)": 0.15, "rev-vdW-DF2": 0.21, "RPBE": 0.31}, {"member": "H₂O(g) → OH* + H*", "note": "A path with no barrier was found."}, {"member": "In(CH₃)₃(g) → In(CH₃)₂* + CH₃*", "note": "A path with no barrier was found."}, {"member": "Mg(C₅H₅)₂(g) → MgC₅H₅* + C₅H₅*", "note": "Its value was withheld."}, {"member": "NH₃(g) → NH₂* + H*", "r²SCAN+rVV10": 0.13, "HSE06-D3(BJ)": 0.14, "rev-vdW-DF2": 0.13, "RPBE": 0.14}, {"member": "N₂H₄(g) → NH₂* + NH₂*", "note": "Its own record lists a doubt.", "r²SCAN+rVV10": 2.0, "HSE06-D3(BJ)": 2.33, "rev-vdW-DF2": 1.89, "RPBE": 1.79}, {"member": "N₂H₄(g) → N₂H₃* + H*", "r²SCAN+rVV10": 0.13, "HSE06-D3(BJ)": 0.16, "rev-vdW-DF2": 0.12, "RPBE": 0.14}, {"member": "SiH₄(g) → SiH₃* + H*", "note": "Its own record lists a doubt. Its reaction energy is for the product in which SiH₃ goes to the N atom and H to the In atom, and its other values are for a path on which SiH₃ goes to the In atom and H to the N atom.", "r²SCAN+rVV10": 0.46, "HSE06-D3(BJ)": 0.45, "rev-vdW-DF2": 0.46, "RPBE": 0.52}], "agreement": {"margin": 0.03, "all methods but RPBE": {"on_each_member's_sign": {"agree": 8, "disagree": 0, "too_close_to_tell": 2}, "on_each_pair's_order": {"agree": 39, "disagree": 0, "too_close_to_tell": 6}}, "all methods": {"on_each_member's_sign": {"agree": 8, "disagree": 0, "too_close_to_tell": 2}, "on_each_pair's_order": {"agree": 39, "disagree": 0, "too_close_to_tell": 6}}, "HSE06-D3(BJ) against r²SCAN+rVV10": {"on_each_member's_sign": {"agree": 8, "disagree": 0, "too_close_to_tell": 2}, "on_each_pair's_order": {"agree": 39, "disagree": 0, "too_close_to_tell": 6}, "mean_difference": 0.041, "mean_absolute_difference_as_percent_of_the_mean_size": 12.6, "mean_absolute_difference_in_changes_between_members_as_percent_of_their_mean_size": 15.3}, "rev-vdW-DF2 against r²SCAN+rVV10": {"on_each_member's_sign": {"agree": 8, "disagree": 0, "too_close_to_tell": 2}, "on_each_pair's_order": {"agree": 42, "disagree": 0, "too_close_to_tell": 3}, "mean_difference": -0.021, "mean_absolute_difference_as_percent_of_the_mean_size": 6.4, "mean_absolute_difference_in_changes_between_members_as_percent_of_their_mean_size": 7.1}, "RPBE against r²SCAN+rVV10": {"on_each_member's_sign": {"agree": 8, "disagree": 0, "too_close_to_tell": 2}, "on_each_pair's_order": {"agree": 42, "disagree": 0, "too_close_to_tell": 3}, "mean_difference": 0.013, "mean_absolute_difference_as_percent_of_the_mean_size": 16.8, "mean_absolute_difference_in_changes_between_members_as_percent_of_their_mean_size": 20.3}}}, {"quantity": "the largest rise on the whole way from the reactants to the products, any desorption included, in eV", "methods_and_checks": ["Plane-wave PAW DFT on slabs in the DFT code, with no zero-point terms. A learned potential proposed the structures, r²SCAN+rVV10 converged them, and any other method is a single point on those. This sort of step missed our check against measurements. Against 3 measured activation energies of hydrides' and HCl's sticking on Si(001) and Ge(001), with zero-point terms added and the lowest of our mechanisms for each, r²SCAN+rVV10 was off by 0.33 eV on average (98% of their mean size), and too low in each. On the same structures the error was 0.26 eV (77%) in HSE06-D3(BJ), 0.21 eV (62%) in rev-vdW-DF2, 0.19 eV (57%) in RPBE. An apparent activation energy of sticking is only a rough measure of the saddle's energy from the gas. RPBE has no dispersion term, so can put a state that dispersion binds, as it does a large adsorbed molecule, far too high. The methods' agreement is therefore also counted without it."], "members": [{"member": "Al(CH₃)₃(g) → Al(CH₃)₂* + CH₃*", "note": "In its lowest product a fragment is also bonded to a further atom of the surface, and other members may have missed such a form.", "r²SCAN+rVV10": 0.01, "HSE06-D3(BJ)": 0.0, "rev-vdW-DF2": 0.0, "RPBE": 0.0}, {"member": "AlCl₃(g) → AlCl₂* + Cl*", "r²SCAN+rVV10": 0.42, "HSE06-D3(BJ)": 0.46, "rev-vdW-DF2": 0.37, "RPBE": 0.45}, {"member": "C₃H₈(g) → CH(CH₃)₂* + H*", "r²SCAN+rVV10": 0.8, "HSE06-D3(BJ)": 0.84, "rev-vdW-DF2": 0.79, "RPBE": 1.2}, {"member": "Ga(CH₃)₃(g) → Ga(CH₃)₂* + CH₃*", "r²SCAN+rVV10": 0.02, "HSE06-D3(BJ)": 0.04, "rev-vdW-DF2": 0.02, "RPBE": 0.02}, {"member": "Ga(C₂H₅)₃(g) → Ga(C₂H₅)₂* + C₂H₅*", "r²SCAN+rVV10": 0.07, "HSE06-D3(BJ)": 0.07, "rev-vdW-DF2": 0.04, "RPBE": 0.05}, {"member": "GaCl₃(g) → GaCl₂* + Cl*", "note": "Its own record says why its value may be off, so it's left out here."}, {"member": "GeH₄(g) → GeH₃* + H*", "note": "Its reaction energy is for the product in which GeH₃ goes to the In atom and H to the N atom, and its other values are for a path on which GeH₃ goes to the N atom and H to the In atom.", "r²SCAN+rVV10": 0.18, "HSE06-D3(BJ)": 0.15, "rev-vdW-DF2": 0.21, "RPBE": 0.35}, {"member": "H₂O(g) → OH* + H*", "note": "A path with no barrier was found. The rise from the adsorbed complex is unknown."}, {"member": "In(CH₃)₃(g) → In(CH₃)₂* + CH₃*", "note": "A path with no barrier was found. The rise from the adsorbed complex is unknown."}, {"member": "Mg(C₅H₅)₂(g) → MgC₅H₅* + C₅H₅*", "note": "Its value was withheld."}, {"member": "NH₃(g) → NH₂* + H*", "r²SCAN+rVV10": 0.13, "HSE06-D3(BJ)": 0.14, "rev-vdW-DF2": 0.13, "RPBE": 0.14}, {"member": "N₂H₄(g) → NH₂* + NH₂*", "note": "Its own record lists a doubt.", "r²SCAN+rVV10": 2.0, "HSE06-D3(BJ)": 2.33, "rev-vdW-DF2": 1.89, "RPBE": 1.79}, {"member": "N₂H₄(g) → N₂H₃* + H*", "r²SCAN+rVV10": 0.13, "HSE06-D3(BJ)": 0.16, "rev-vdW-DF2": 0.12, "RPBE": 0.14}, {"member": "SiH₄(g) → SiH₃* + H*", "note": "Its own record lists a doubt. Its reaction energy is for the product in which SiH₃ goes to the N atom and H to the In atom, and its other values are for a path on which SiH₃ goes to the In atom and H to the N atom.", "r²SCAN+rVV10": 0.46, "HSE06-D3(BJ)": 0.45, "rev-vdW-DF2": 0.46, "RPBE": 0.59}], "agreement": {"margin": 0.03, "all methods but RPBE": {"on_each_member's_sign": {"agree": 8, "disagree": 0, "too_close_to_tell": 2}, "on_each_pair's_order": {"agree": 39, "disagree": 0, "too_close_to_tell": 6}}, "all methods": {"on_each_member's_sign": {"agree": 8, "disagree": 0, "too_close_to_tell": 2}, "on_each_pair's_order": {"agree": 39, "disagree": 0, "too_close_to_tell": 6}}, "HSE06-D3(BJ) against r²SCAN+rVV10": {"on_each_member's_sign": {"agree": 8, "disagree": 0, "too_close_to_tell": 2}, "on_each_pair's_order": {"agree": 39, "disagree": 0, "too_close_to_tell": 6}, "mean_difference": 0.042, "mean_absolute_difference_as_percent_of_the_mean_size": 12.3, "mean_absolute_difference_in_changes_between_members_as_percent_of_their_mean_size": 15.0}, "rev-vdW-DF2 against r²SCAN+rVV10": {"on_each_member's_sign": {"agree": 8, "disagree": 0, "too_close_to_tell": 2}, "on_each_pair's_order": {"agree": 42, "disagree": 0, "too_close_to_tell": 3}, "mean_difference": -0.019, "mean_absolute_difference_as_percent_of_the_mean_size": 5.9, "mean_absolute_difference_in_changes_between_members_as_percent_of_their_mean_size": 6.8}, "RPBE against r²SCAN+rVV10": {"on_each_member's_sign": {"agree": 8, "disagree": 0, "too_close_to_tell": 2}, "on_each_pair's_order": {"agree": 42, "disagree": 0, "too_close_to_tell": 3}, "mean_difference": 0.051, "mean_absolute_difference_as_percent_of_the_mean_size": 23.5, "mean_absolute_difference_in_changes_between_members_as_percent_of_their_mean_size": 29.0}}}, {"quantity": "the saddle's energy from the gas, in eV", "methods_and_checks": ["Plane-wave PAW DFT on slabs in the DFT code, with no zero-point terms. A learned potential proposed the structures, r²SCAN+rVV10 converged them, and any other method is a single point on those. This sort of step missed our check against measurements. Against 3 measured activation energies of hydrides' and HCl's sticking on Si(001) and Ge(001), with zero-point terms added and the lowest of our mechanisms for each, r²SCAN+rVV10 was off by 0.33 eV on average (98% of their mean size), and too low in each. On the same structures the error was 0.26 eV (77%) in HSE06-D3(BJ), 0.21 eV (62%) in rev-vdW-DF2, 0.19 eV (57%) in RPBE. An apparent activation energy of sticking is only a rough measure of the saddle's energy from the gas. RPBE has no dispersion term, so can put a state that dispersion binds, as it does a large adsorbed molecule, far too high. The methods' agreement is therefore also counted without it."], "members": [{"member": "Al(CH₃)₃(g) → Al(CH₃)₂* + CH₃*", "note": "In its lowest product a fragment is also bonded to a further atom of the surface, and other members may have missed such a form.", "r²SCAN+rVV10": -2.53, "HSE06-D3(BJ)": -2.67, "rev-vdW-DF2": -2.16, "RPBE": -1.13}, {"member": "AlCl₃(g) → AlCl₂* + Cl*", "r²SCAN+rVV10": -3.4, "HSE06-D3(BJ)": -3.61, "rev-vdW-DF2": -2.99, "RPBE": -1.94}, {"member": "C₃H₈(g) → CH(CH₃)₂* + H*", "r²SCAN+rVV10": 0.3, "HSE06-D3(BJ)": 0.3, "rev-vdW-DF2": 0.42, "RPBE": 1.2}, {"member": "Ga(CH₃)₃(g) → Ga(CH₃)₂* + CH₃*", "r²SCAN+rVV10": -1.92, "HSE06-D3(BJ)": -1.99, "rev-vdW-DF2": -1.51, "RPBE": -0.38}, {"member": "Ga(C₂H₅)₃(g) → Ga(C₂H₅)₂* + C₂H₅*", "r²SCAN+rVV10": -2.16, "HSE06-D3(BJ)": -2.32, "rev-vdW-DF2": -1.76, "RPBE": -0.33}, {"member": "GaCl₃(g) → GaCl₂* + Cl*", "note": "Its own record says why its value may be off, so it's left out here."}, {"member": "GeH₄(g) → GeH₃* + H*", "note": "Its reaction energy is for the product in which GeH₃ goes to the In atom and H to the N atom, and its other values are for a path on which GeH₃ goes to the N atom and H to the In atom.", "r²SCAN+rVV10": -0.27, "HSE06-D3(BJ)": -0.39, "rev-vdW-DF2": -0.16, "RPBE": 0.35}, {"member": "H₂O(g) → OH* + H*", "note": "A path with no barrier was found."}, {"member": "In(CH₃)₃(g) → In(CH₃)₂* + CH₃*", "note": "A path with no barrier was found."}, {"member": "Mg(C₅H₅)₂(g) → MgC₅H₅* + C₅H₅*", "note": "Its value was withheld."}, {"member": "NH₃(g) → NH₂* + H*", "r²SCAN+rVV10": -1.35, "HSE06-D3(BJ)": -1.31, "rev-vdW-DF2": -1.2, "RPBE": -0.75}, {"member": "N₂H₄(g) → NH₂* + NH₂*", "note": "Its own record lists a doubt.", "r²SCAN+rVV10": 0.08, "HSE06-D3(BJ)": 0.52, "rev-vdW-DF2": 0.15, "RPBE": 0.76}, {"member": "N₂H₄(g) → N₂H₃* + H*", "r²SCAN+rVV10": -1.79, "HSE06-D3(BJ)": -1.65, "rev-vdW-DF2": -1.62, "RPBE": -0.89}, {"member": "SiH₄(g) → SiH₃* + H*", "note": "Its own record lists a doubt. Its reaction energy is for the product in which SiH₃ goes to the N atom and H to the In atom, and its other values are for a path on which SiH₃ goes to the In atom and H to the N atom.", "r²SCAN+rVV10": -0.01, "HSE06-D3(BJ)": -0.11, "rev-vdW-DF2": 0.08, "RPBE": 0.59}], "agreement": {"margin": 0.03, "all methods but RPBE": {"on_each_member's_sign": {"agree": 9, "disagree": 1}, "on_each_pair's_order": {"agree": 43, "disagree": 2}}, "all methods": {"on_each_member's_sign": {"agree": 8, "disagree": 2}, "on_each_pair's_order": {"agree": 39, "disagree": 6}}, "HSE06-D3(BJ) against r²SCAN+rVV10": {"on_each_member's_sign": {"agree": 9, "disagree": 0, "too_close_to_tell": 1}, "on_each_pair's_order": {"agree": 44, "disagree": 1}, "mean_difference": -0.018, "mean_absolute_difference_as_percent_of_the_mean_size": 10.3, "mean_absolute_difference_in_changes_between_members_as_percent_of_their_mean_size": 13.6}, "rev-vdW-DF2 against r²SCAN+rVV10": {"on_each_member's_sign": {"agree": 9, "disagree": 0, "too_close_to_tell": 1}, "on_each_pair's_order": {"agree": 44, "disagree": 1}, "mean_difference": 0.23, "mean_absolute_difference_as_percent_of_the_mean_size": 16.7, "mean_absolute_difference_in_changes_between_members_as_percent_of_their_mean_size": 11.1}, "RPBE against r²SCAN+rVV10": {"on_each_member's_sign": {"agree": 8, "disagree": 1, "too_close_to_tell": 1}, "on_each_pair's_order": {"agree": 40, "disagree": 5}, "mean_difference": 1.05, "mean_absolute_difference_as_percent_of_the_mean_size": 76.2, "mean_absolute_difference_in_changes_between_members_as_percent_of_their_mean_size": 35.5}}}, {"quantity": "the adsorption energy, in eV", "methods_and_checks": ["Plane-wave PAW DFT on slabs in the DFT code, with no zero-point terms. A learned potential proposed the structures, r²SCAN+rVV10 converged them, and any other method is a single point on those. This sort of step missed our check against measurements. Against 3 measured activation energies of hydrides' and HCl's sticking on Si(001) and Ge(001), with zero-point terms added and the lowest of our mechanisms for each, r²SCAN+rVV10 was off by 0.33 eV on average (98% of their mean size), and too low in each. On the same structures the error was 0.26 eV (77%) in HSE06-D3(BJ), 0.21 eV (62%) in rev-vdW-DF2, 0.19 eV (57%) in RPBE. An apparent activation energy of sticking is only a rough measure of the saddle's energy from the gas. RPBE has no dispersion term, so can put a state that dispersion binds, as it does a large adsorbed molecule, far too high. The methods' agreement is therefore also counted without it."], "members": [{"member": "Al(CH₃)₃(g) → Al(CH₃)₂* + CH₃*", "note": "In its lowest product a fragment is also bonded to a further atom of the surface, and other members may have missed such a form.", "r²SCAN+rVV10": -2.54, "HSE06-D3(BJ)": -2.66, "rev-vdW-DF2": -2.14, "RPBE": -1.07}, {"member": "AlCl₃(g) → AlCl₂* + Cl*", "r²SCAN+rVV10": -3.82, "HSE06-D3(BJ)": -4.07, "rev-vdW-DF2": -3.36, "RPBE": -2.39}, {"member": "C₃H₈(g) → CH(CH₃)₂* + H*", "r²SCAN+rVV10": -0.5, "HSE06-D3(BJ)": -0.54, "rev-vdW-DF2": -0.36, "RPBE": 0.22}, {"member": "Ga(CH₃)₃(g) → Ga(CH₃)₂* + CH₃*", "r²SCAN+rVV10": -1.94, "HSE06-D3(BJ)": -2.03, "rev-vdW-DF2": -1.54, "RPBE": -0.4}, {"member": "Ga(C₂H₅)₃(g) → Ga(C₂H₅)₂* + C₂H₅*", "r²SCAN+rVV10": -2.23, "HSE06-D3(BJ)": -2.38, "rev-vdW-DF2": -1.8, "RPBE": -0.37}, {"member": "GaCl₃(g) → GaCl₂* + Cl*", "note": "Its own record lists a doubt. In its lowest product a fragment is also bonded to a further atom of the surface, and other members may have missed such a form. Its reaction energy is for the product in which GaCl₂ goes to the N atom and Cl to the In atom, and its other values are for a path on which GaCl₂ goes to the In atom and Cl to the N atom.", "r²SCAN+rVV10": -3.61, "HSE06-D3(BJ)": -3.8, "rev-vdW-DF2": -3.12, "RPBE": -2.13}, {"member": "GeH₄(g) → GeH₃* + H*", "note": "Its reaction energy is for the product in which GeH₃ goes to the In atom and H to the N atom, and its other values are for a path on which GeH₃ goes to the N atom and H to the In atom.", "r²SCAN+rVV10": -0.46, "HSE06-D3(BJ)": -0.54, "rev-vdW-DF2": -0.37, "RPBE": 0.04}, {"member": "H₂O(g) → OH* + H*", "r²SCAN+rVV10": -0.87, "HSE06-D3(BJ)": -0.82, "rev-vdW-DF2": -0.72, "RPBE": -0.39}, {"member": "In(CH₃)₃(g) → In(CH₃)₂* + CH₃*", "note": "In its lowest product a fragment is also bonded to a further atom of the surface, and other members may have missed such a form.", "r²SCAN+rVV10": -2.04, "HSE06-D3(BJ)": -2.1, "rev-vdW-DF2": -1.62, "RPBE": -0.46}, {"member": "NH₃(g) → NH₂* + H*", "r²SCAN+rVV10": -1.47, "HSE06-D3(BJ)": -1.46, "rev-vdW-DF2": -1.33, "RPBE": -0.9}, {"member": "N₂H₄(g) → NH₂* + NH₂*", "note": "Its own record lists a doubt.", "r²SCAN+rVV10": -1.92, "HSE06-D3(BJ)": -1.81, "rev-vdW-DF2": -1.74, "RPBE": -1.03}, {"member": "N₂H₄(g) → N₂H₃* + H*", "r²SCAN+rVV10": -1.92, "HSE06-D3(BJ)": -1.81, "rev-vdW-DF2": -1.74, "RPBE": -1.03}, {"member": "SiH₄(g) → SiH₃* + H*", "note": "Its own record lists a doubt. Its reaction energy is for the product in which SiH₃ goes to the N atom and H to the In atom, and its other values are for a path on which SiH₃ goes to the In atom and H to the N atom.", "r²SCAN+rVV10": -0.47, "HSE06-D3(BJ)": -0.56, "rev-vdW-DF2": -0.37, "RPBE": 0.07}], "agreement": {"margin": 0.03, "all methods but RPBE": {"on_each_member's_sign": {"agree": 13, "disagree": 0}, "on_each_pair's_order": {"agree": 70, "disagree": 4, "too_close_to_tell": 4}}, "all methods": {"on_each_member's_sign": {"agree": 10, "disagree": 3}, "on_each_pair's_order": {"agree": 61, "disagree": 11, "too_close_to_tell": 6}}, "HSE06-D3(BJ) against r²SCAN+rVV10": {"on_each_member's_sign": {"agree": 13, "disagree": 0}, "on_each_pair's_order": {"agree": 72, "disagree": 0, "too_close_to_tell": 6}, "mean_difference": -0.0608, "mean_absolute_difference_as_percent_of_the_mean_size": 5.7, "mean_absolute_difference_in_changes_between_members_as_percent_of_their_mean_size": 10.1}, "rev-vdW-DF2 against r²SCAN+rVV10": {"on_each_member's_sign": {"agree": 13, "disagree": 0}, "on_each_pair's_order": {"agree": 70, "disagree": 2, "too_close_to_tell": 6}, "mean_difference": 0.275, "mean_absolute_difference_as_percent_of_the_mean_size": 15.0, "mean_absolute_difference_in_changes_between_members_as_percent_of_their_mean_size": 14.0}, "RPBE against r²SCAN+rVV10": {"on_each_member's_sign": {"agree": 10, "disagree": 3}, "on_each_pair's_order": {"agree": 61, "disagree": 9, "too_close_to_tell": 8}, "mean_difference": 1.07, "mean_absolute_difference_as_percent_of_the_mean_size": 58.6, "mean_absolute_difference_in_changes_between_members_as_percent_of_their_mean_size": 45.6}}}, {"quantity": "the reaction energy, in eV", "methods_and_checks": ["Plane-wave PAW DFT on slabs in the DFT code, with no zero-point terms. A learned potential proposed the structures, r²SCAN+rVV10 converged them, and any other method is a single point on those. This sort of step missed our check against measurements. Against 3 measured activation energies of hydrides' and HCl's sticking on Si(001) and Ge(001), with zero-point terms added and the lowest of our mechanisms for each, r²SCAN+rVV10 was off by 0.33 eV on average (98% of their mean size), and too low in each. On the same structures the error was 0.26 eV (77%) in HSE06-D3(BJ), 0.21 eV (62%) in rev-vdW-DF2, 0.19 eV (57%) in RPBE. An apparent activation energy of sticking is only a rough measure of the saddle's energy from the gas. RPBE has no dispersion term, so can put a state that dispersion binds, as it does a large adsorbed molecule, far too high. The methods' agreement is therefore also counted without it."], "members": [{"member": "Al(CH₃)₃(g) → Al(CH₃)₂* + CH₃*", "note": "In its lowest product a fragment is also bonded to a further atom of the surface, and other members may have missed such a form.", "r²SCAN+rVV10": -2.99, "HSE06-D3(BJ)": -3.09, "rev-vdW-DF2": -2.6, "RPBE": -1.61}, {"member": "AlCl₃(g) → AlCl₂* + Cl*", "r²SCAN+rVV10": -3.99, "HSE06-D3(BJ)": -4.15, "rev-vdW-DF2": -3.52, "RPBE": -2.55}, {"member": "C₃H₈(g) → CH(CH₃)₂* + H*", "r²SCAN+rVV10": -1.23, "HSE06-D3(BJ)": -1.33, "rev-vdW-DF2": -1.07, "RPBE": -0.41}, {"member": "Ga(CH₃)₃(g) → Ga(CH₃)₂* + CH₃*", "r²SCAN+rVV10": -2.13, "HSE06-D3(BJ)": -2.24, "rev-vdW-DF2": -1.82, "RPBE": -0.82}, {"member": "Ga(C₂H₅)₃(g) → Ga(C₂H₅)₂* + C₂H₅*", "r²SCAN+rVV10": -2.44, "HSE06-D3(BJ)": -2.62, "rev-vdW-DF2": -2.08, "RPBE": -0.75}, {"member": "GaCl₃(g) → GaCl₂* + Cl*", "note": "Its own record lists a doubt. In its lowest product a fragment is also bonded to a further atom of the surface, and other members may have missed such a form. Its reaction energy is for the product in which GaCl₂ goes to the N atom and Cl to the In atom, and its other values are for a path on which GaCl₂ goes to the In atom and Cl to the N atom.", "r²SCAN+rVV10": -3.72, "HSE06-D3(BJ)": -3.79, "rev-vdW-DF2": -3.21, "RPBE": -2.18}, {"member": "GeH₄(g) → GeH₃* + H*", "note": "Its reaction energy is for the product in which GeH₃ goes to the In atom and H to the N atom, and its other values are for a path on which GeH₃ goes to the N atom and H to the In atom.", "r²SCAN+rVV10": -2.2, "HSE06-D3(BJ)": -2.39, "rev-vdW-DF2": -2.0, "RPBE": -1.61}, {"member": "H₂O(g) → OH* + H*", "r²SCAN+rVV10": -2.09, "HSE06-D3(BJ)": -2.04, "rev-vdW-DF2": -1.86, "RPBE": -1.53}, {"member": "In(CH₃)₃(g) → In(CH₃)₂* + CH₃*", "note": "In its lowest product a fragment is also bonded to a further atom of the surface, and other members may have missed such a form.", "r²SCAN+rVV10": -2.54, "HSE06-D3(BJ)": -2.59, "rev-vdW-DF2": -2.13, "RPBE": -1.04}, {"member": "Mg(C₅H₅)₂(g) → MgC₅H₅* + C₅H₅*", "note": "Its value was withheld."}, {"member": "NH₃(g) → NH₂* + H*", "r²SCAN+rVV10": -1.67, "HSE06-D3(BJ)": -1.69, "rev-vdW-DF2": -1.49, "RPBE": -1.11}, {"member": "N₂H₄(g) → NH₂* + NH₂*", "note": "Its own record lists a doubt.", "r²SCAN+rVV10": -2.0, "HSE06-D3(BJ)": -1.8, "rev-vdW-DF2": -1.82, "RPBE": -1.2}, {"member": "N₂H₄(g) → N₂H₃* + H*", "r²SCAN+rVV10": -2.45, "HSE06-D3(BJ)": -2.39, "rev-vdW-DF2": -2.19, "RPBE": -1.55}, {"member": "SiH₄(g) → SiH₃* + H*", "note": "Its own record lists a doubt. Its reaction energy is for the product in which SiH₃ goes to the N atom and H to the In atom, and its other values are for a path on which SiH₃ goes to the In atom and H to the N atom.", "r²SCAN+rVV10": -2.06, "HSE06-D3(BJ)": -2.21, "rev-vdW-DF2": -1.75, "RPBE": -1.18}], "agreement": {"margin": 0.03, "all methods but RPBE": {"on_each_member's_sign": {"agree": 13, "disagree": 0}, "on_each_pair's_order": {"agree": 69, "disagree": 5, "too_close_to_tell": 4}}, "all methods": {"on_each_member's_sign": {"agree": 13, "disagree": 0}, "on_each_pair's_order": {"agree": 55, "disagree": 20, "too_close_to_tell": 3}}, "HSE06-D3(BJ) against r²SCAN+rVV10": {"on_each_member's_sign": {"agree": 13, "disagree": 0}, "on_each_pair's_order": {"agree": 73, "disagree": 0, "too_close_to_tell": 5}, "mean_difference": -0.0631, "mean_absolute_difference_as_percent_of_the_mean_size": 4.6, "mean_absolute_difference_in_changes_between_members_as_percent_of_their_mean_size": 14.8}, "rev-vdW-DF2 against r²SCAN+rVV10": {"on_each_member's_sign": {"agree": 13, "disagree": 0}, "on_each_pair's_order": {"agree": 72, "disagree": 3, "too_close_to_tell": 3}, "mean_difference": 0.305, "mean_absolute_difference_as_percent_of_the_mean_size": 12.6, "mean_absolute_difference_in_changes_between_members_as_percent_of_their_mean_size": 16.1}, "RPBE against r²SCAN+rVV10": {"on_each_member's_sign": {"agree": 13, "disagree": 0}, "on_each_pair's_order": {"agree": 56, "disagree": 17, "too_close_to_tell": 5}, "mean_difference": 1.07, "mean_absolute_difference_as_percent_of_the_mean_size": 44.3, "mean_absolute_difference_in_changes_between_members_as_percent_of_their_mean_size": 56.5}}}]}